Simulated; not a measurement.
{"formula": "Cu2CdGeS4", "space_group": "Pmn2_1", "property": "band gap under pressure", "method": {"name": "r²SCAN, from cells of slightly less and more volume with the shape and atoms relaxed, at 0 K", "program": "dft", "known_error": "In our tests of r²SCAN on nine mostly stiff crystals without moments, the gap's dE/d ln V was on average 1.0 eV from the measured one and its dE/dP 7 meV per GPa, though a soft crystal's error per GPa can be many times that."}, "notes": ["The remaining notes are on the crystal's structure and ground state.", "r²SCAN puts Cu's and Ag's filled d levels too high, so such a compound's gap is typically 0.6 to 1.1 eV too narrow, and can close."], "values": {"gap_slope_with_pressure_meV_per_GPa": 54.9, "gap_slope_with_log_volume_eV": -4.18, "least_direct_gap_slope_with_log_volume_eV": -4.18, "hydrostatic_bulk_modulus_GPa": 76.2}, "structure": {"cell": {"a": 7.698, "b": 6.536, "c": 6.294}, "sites": [["Cu", "4b", 0.2492, 0.172, 0], ["Cd", "2a", 0, 0.3423, 0.4983], ["Ge", "2a", 0, 0.6776, 0.9958], ["S", "2a", 0, 0.3451, 0.9027], ["S", "2a", 0, 0.7047, 0.3523], ["S", "4b", 0.2304, 0.8449, 0.8629]], "relaxed_in": "r²SCAN", "starting_structure": "a measured one from the Crystallography Open Database"}, "ground_state": {"method": "r²SCAN", "program": "dft", "energy_above_hull_meV_per_atom": 0, "band_gap_eV": 0.81, "magnetic_order": "none"}, "notes_on_the_results": {"notes": ["With 2% less and more volume (steps of 0.02 in ln V), and the shape and atoms relaxed, the pressure changes by +1.60 and −1.45 GPa, which is a bulk modulus of 76.2 GPa. Each 1% of volume changes a by 0.32%, b by 0.39% and c by 0.29%.", "The r²SCAN gap changes by +85 meV when squeezed and by −83 meV when stretched, so dE/d ln V is −4.18 eV and dE/dP is 54.9 meV per GPa.", "The gap stays direct, so the least direct gap has nearly the same slope."]}, "run_times": {"this_property": ["r²SCAN relaxation in a fixed cell, 6 runs (16 atoms, 120 k-points): from 26 s (3 steps) to 2.3 min (6 steps) on 16 vCPUs, summing to 6.0 min.", "r²SCAN single point with band energies, 3 runs (16 atoms, 72 k-points, bands at 47 k-points): 11 to 19 s each on 16 vCPUs (AMD EPYC), summing to 42 s.", "Together these used 1.8 vCPU-hours."]}}